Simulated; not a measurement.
{"formula": "Ba13In2", "space_group": "P-1", "property": "altermagnetism and spin splitting", "method": {"name": "r²SCAN", "program": "dft", "known_error": "Its classing of a given order agreed with a second analysis for all 137 antiferromagnets in our tests, so it is as sure as the calculated order and structure."}, "caution": "The crystal's structure or ground state is in some doubt; see the notes after the results.", "values": {"is_altermagnet": false, "largest_spin_moment_within_a_sphere_μB": 0.19}, "structure": {"cell": {"a": 8.293, "b": 10.417, "c": 11.392, "alpha": 114.66, "beta": 92.32, "gamma": 100.95}, "sites": [["Ba", "1a", 0, 0, 0], ["Ba", "2i", 0.0128, 0.4219, 0.6286], ["Ba", "2i", 0.1625, 0.9885, 0.6541], ["Ba", "2i", 0.2311, 0.41, 0.0068], ["Ba", "2i", 0.2955, 0.9124, 0.2532], ["Ba", "2i", 0.4212, 0.7662, 0.843], ["Ba", "2i", 0.5028, 0.658, 0.4254], ["In", "2i", 0.1883, 0.2819, 0.3163]], "relaxed_in": "r²SCAN", "starting_structure": "a calculated one from the Alexandria database"}, "ground_state": {"method": "r²SCAN", "program": "dft", "energy_above_hull_meV_per_atom": 27, "magnetic_order": "antiferromagnetic"}, "notes_on_the_results": {"notes": ["In the calculated order, spins are opposed in all of the Ba1–In pairs at 3.61 Å and in all of the Ba5–In pairs at 3.89 Å. An element's sites are numbered as they come in the structure. The real crystal's pattern can be another.", "It isn't an altermagnet, since a translation takes one spin's atoms to the other's, which makes the two spins' bands the same at every k-point. None of the orders that were searched is one.", "The remaining notes are on the crystal's structure and ground state.", "DFT often gives a metal weak moments that the real one lacks, so this one's may not be real."]}}